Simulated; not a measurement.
{"formula": "Rh2HfSi", "space_group": "Cmcm", "property": "electric field gradients and quadrupole couplings", "method": {"name": "r²SCAN", "program": "dft", "known_error": "In our tests on 74 crystals, 83 quadrupole couplings of various elements lay typically 10% from the measured ones, and within 25% four times in five, though small ones can be far off."}, "notes": ["The gradients are for atoms at rest. Vzz is the tensor's principal value of largest size. A coupling is the size of eQVzz/h, for the isotope's tabulated quadrupole moment Q (Stone, IAEA, INDC(NDS)-0833, 2021).", "Spin–orbit coupling is left out, which can move the gradients at and beside Hf. In our tests it moved some heavy elements' by next to nothing, and Bi's in Bi₂Se₃ by over half."], "caution": "Some of these results are doubtful; see the notes after them.", "values": {"sites": {"Rh": {"Vzz_1e21_V_per_m2": 8.03, "asymmetry": 0.32}, "Hf": {"Vzz_1e21_V_per_m2": -8.25, "asymmetry": 0.24, "Vzz_axis": "along a", "isotope": "177Hf", "quadrupole_coupling_size_MHz": 673, "highest_NQR_line_MHz": 143}, "Si": {"Vzz_1e21_V_per_m2": -1.0, "asymmetry": 0.97}}}, "structure": {"cell": {"a": 3.474, "b": 9.95, "c": 6.997}, "sites": [["Rh", "8f", 0, 0.1379, 0.0498], ["Hf", "4c", 0, 0.4522, 0.25], ["Si", "4c", 0, 0.732, 0.25]], "relaxed_in": "r²SCAN", "starting_structure": "a calculated one from the Open Quantum Materials Database"}, "ground_state": {"method": "r²SCAN", "program": "dft", "energy_above_hull_meV_per_atom": 20, "magnetic_order": "none"}, "notes_on_the_results": {"notes": ["At Rh and Si, a coarser mesh of k-points may change the gradient by up to a quarter, or by 0.04 × 10²¹ V/m² where it is small.", "Where the asymmetry is near 1, Vzz's sign and axis say little.", "The remaining notes are on the crystal's structure and ground state.", "Learned potentials relaxed some other structures of this formula and put them higher, and DFT didn't calculate them, so one may still be lower."]}, "run_times": {"this_property": ["r²SCAN single point with electric field gradients, 2 runs (8 atoms): 13 s (1,728 k-points) and 21 s (3,456 k-points) on 16 vCPUs (AMD EPYC)."]}}